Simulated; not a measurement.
{"material": "amorphous Zr₀.₆Si₀.₄O₁.₇₁N₀.₁₉ on 4H-SiC", "family": "amorphous insulators on GaN and silicon carbide", "design": {"channel": "4H-SiC", "host": "Zr", "guest": "Si", "share": 0.4, "nitrogen": 0.1}, "what": "one periodic stack of amorphous Zr₀.₆Si₀.₄O₁.₇₁N₀.₁₉ and 4H-SiC(0001), with two interfaces", "formula": "Zr21C120H24N8O70Si134", "method": "Quenched from the melt with the learned potential PET-MAD, and partly relaxed in r²SCAN with the channel's inner planes held. The barriers use this stack's line-up, HSE06 edges for the channel, and dielectric-dependent PBE0 edges for the vibrating glass. The channel is two mirrored halves, whose backs are capped with hydrogen and face each other across a gap.", "check_against_measurements": {"summary": "Barriers for holes were compared with 18 photoemission values from three groups, mostly of simple oxides on GaN. A change of insulator within one group's values was 0.63 eV off, against 1.03 eV for predicting no change, but among the metal oxides alone it was hardly better than predicting no change. Barriers for electrons failed the same check (1.6 eV off, no better than no change), and oxynitrides, the interface's own dipole and the other properties are unchecked.", "properties": {"barrier for holes": {"bar": "missed, with an error in a change of 0.63 eV, where 0.5 was allowed and predicting no change gives 1.03", "least_change_taken_as_resolved": "0.65 eV"}}, "failed": {"barrier for electrons": "an error in a change of 1.63 eV, against a bar of 0.50 and 1.60 for predicting no change"}}, "known_limit": "Against 12 measured cases on GaN and SiC, ten of this method's conduction edges were within about 0.8 eV, as often high as low. MgO's was about 3 eV too low, and that of an oxide of Al and Ti 1.5 eV too high. So a change in the barrier for electrons between insulators was no better than predicting none.", "caveats": ["By our own rule, a cell is partly crystallised if its cations' strongest Bragg peak is over half a perfect crystal's. Glassy ones have 0.15 to 0.4 of it, and some lie between.", "The hybrid's gaps of these glasses can miss those of real films by about 2 eV either way. Silica's is 9.9 eV against a measured 8.9 (Afanas'ev and Stesmans, 2000), and MgO's barriers on GaN are 2.3 eV for holes and 0.1 for electrons, against a measured 1.2 and 2.8 (Supardan and colleagues, 2019)."], "quench_ps": 13.8, "partly_crystallised": false, "strongest_bragg_peak_of_the_cations": 0.303, "barriers_ev": {"electrons": 1.017, "holes": 1.888}, "r2scan_gap_at_one_k_point_ev": 2.692, "largest_force_left_ev_angstrom": 0.131, "structure_from_learned_potential": {"lattice_angstrom": [[9.228, 5.328, 0.0], [-9.228, 5.328, 0.0], [0.0, 0.0, 44.866]], "sites_fractional": [["Si", 0.9983, 0.506, 0.6093], ["Si", 0.1697, 0.8365, 0.6121], ["Si", 0.0038, 0.0073, 0.6106], ["Si", 0.1663, 0.3383, 0.6088], ["Si", 0.337, 0.673, 0.6102], ["Si", 0.3308, 0.1719, 0.6116], ["Si", 0.5008, 0.5048, 0.6108], ["Si", 0.67, 0.8392, 0.6105], ["Si", 0.5041, 0.0074, 0.6114], ["Si", 0.6702, 0.3402, 0.6106], ["Si", 0.8325, 0.6713, 0.6077], ["Si", 0.8371, 0.1759, 0.6126], ["C", 0.1685, 0.6705, 0.5971], ["C", 0.3345, 0.0053, 0.5982], ["C", 0.168, 0.1721, 0.5955], ["C", 0.3346, 0.5047, 0.5967], ["C", 0.5027, 0.8397, 0.5968], ["C", 0.5009, 0.3367, 0.5982], ["C", 0.6659, 0.671, 0.5958], ["C", 0.836, 0.0071, 0.5979], ["C", 0.6701, 0.1734, 0.5973], ["C", 0.8329, 0.5039, 0.5949], ["C", 0.0035, 0.839, 0.5975], ["C", 0.0005, 0.3396, 0.5967], ["Si", 0.1671, 0.6674, 0.5547], ["Si", 0.3334, 0.0009, 0.5553], ["Si", 0.1669, 0.1673, 0.5542], ["Si", 0.3336, 0.5009, 0.5545], ["Si", 0.5005, 0.8346, 0.5547], ["Si", 0.5, 0.3336, 0.5551], ["Si", 0.666, 0.6673, 0.5542], ["Si", 0.8337, 0.0015, 0.5552], ["Si", 0.6674, 0.1678, 0.555], ["Si", 0.8329, 0.4999, 0.5537], ["Si", 0.0012, 0.8348, 0.5548], ["Si", 0.9996, 0.334, 0.5545], ["C", 0.1667, 0.5, 0.5408], ["C", 0.3333, 0.8333, 0.5408], ["C", 0.1667, 1.0, 0.5408], ["C", 0.3333, 0.3333, 0.5408], ["C", 0.5, 0.6667, 0.5408], ["C", 0.5, 0.1667, 0.5408], ["C", 0.6667, 0.5, 0.5408], ["C", 0.8333, 0.8333, 0.5408], ["C", 0.6667, 1.0, 0.5408], ["C", 0.8333, 0.3333, 0.5408], ["C", 0.0, 0.6667, 0.5408], ["C", 0.0, 0.1667, 0.5408], ["Si", 0.1667, 0.5, 0.4986], ["Si", 0.3333, 0.8333, 0.4986], ["Si", 0.1667, 1.0, 0.4986], ["Si", 0.3333, 0.3333, 0.4986], ["Si", 0.5, 0.6667, 0.4986], ["Si", 0.5, 0.1667, 0.4986], ["Si", 0.6667, 0.5, 0.4986], ["Si", 0.8333, 0.8333, 0.4986], ["Si", 0.6667, 1.0, 0.4986], ["Si", 0.8333, 0.3333, 0.4986], ["Si", 0.0, 0.6667, 0.4986], ["Si", 0.0, 0.1667, 0.4986], ["C", 0.1667, 0.6667, 0.4845], ["C", 0.3333, 0.0, 0.4845], ["C", 0.1667, 0.1667, 0.4845], ["C", 0.3333, 0.5, 0.4845], ["C", 0.5, 0.8333, 0.4845], ["C", 0.5, 0.3333, 0.4845], ["C", 0.6667, 0.6667, 0.4845], ["C", 0.8333, 0.0, 0.4845], ["C", 0.6667, 0.1667, 0.4845], ["C", 0.8333, 0.5, 0.4845], ["C", 0.0, 0.8333, 0.4845], ["C", 0.0, 0.3333, 0.4845], ["Si", 0.1667, 0.6667, 0.4424], ["Si", 0.3333, 0.0, 0.4424], ["Si", 0.1667, 0.1667, 0.4424], ["Si", 0.3333, 0.5, 0.4424], ["Si", 0.5, 0.8333, 0.4424], ["Si", 0.5, 0.3333, 0.4424], ["Si", 0.6667, 0.6667, 0.4424], ["Si", 0.8333, 0.0, 0.4424], ["Si", 0.6667, 0.1667, 0.4424], ["Si", 0.8333, 0.5, 0.4424], ["Si", 0.0, 0.8333, 0.4424], ["Si", 0.0, 0.3333, 0.4424], ["C", 1.0, 0.5, 0.4285], ["C", 0.1667, 0.8333, 0.4285], ["C", 0.0, 0.0, 0.4285], ["C", 0.1667, 0.3333, 0.4285], ["C", 0.3333, 0.6667, 0.4285], ["C", 0.3333, 0.1667, 0.4285], ["C", 0.5, 0.5, 0.4285], ["C", 0.6667, 0.8333, 0.4285], ["C", 0.5, 1.0, 0.4285], ["C", 0.6667, 0.3333, 0.4285], ["C", 0.8333, 0.6667, 0.4285], ["C", 0.8333, 0.1667, 0.4285], ["Si", 1.0, 0.5, 0.3863], ["Si", 0.1667, 0.8333, 0.3863], ["Si", 0.0, 0.0, 0.3863], ["Si", 0.1667, 0.3333, 0.3863], ["Si", 0.3333, 0.6667, 0.3863], ["Si", 0.3333, 0.1667, 0.3863], ["Si", 0.5, 0.5, 0.3863], ["Si", 0.6667, 0.8333, 0.3863], ["Si", 0.5, 1.0, 0.3863], ["Si", 0.6667, 0.3333, 0.3863], ["Si", 0.8333, 0.6667, 0.3863], ["Si", 0.8333, 0.1667, 0.3863], ["C", 0.1667, 0.6667, 0.3723], ["C", 0.3333, 0.0, 0.3723], ["C", 0.1667, 0.1667, 0.3723], ["C", 0.3333, 0.5, 0.3723], ["C", 0.5, 0.8333, 0.3723], ["C", 0.5, 0.3333, 0.3723], ["C", 0.6667, 0.6667, 0.3723], ["C", 0.8333, 0.0, 0.3723], ["C", 0.6667, 0.1667, 0.3723], ["C", 0.8333, 0.5, 0.3723], ["C", 0.0, 0.8333, 0.3723], ["C", 0.0, 0.3333, 0.3723], ["H", 0.1667, 0.6667, 0.3484], ["H", 0.3333, 0.0, 0.3484], ["H", 0.1667, 0.1667, 0.3484], ["H", 0.3333, 0.5, 0.3484], ["H", 0.5, 0.8333, 0.3484], ["H", 0.5, 0.3333, 0.3484], ["H", 0.6667, 0.6667, 0.3484], ["H", 0.8333, 0.0, 0.3484], ["H", 0.6667, 0.1667, 0.3484], ["H", 0.8333, 0.5, 0.3484], ["H", 0.0, 0.8333, 0.3484], ["H", 0.0, 0.3333, 0.3484], ["Si", 0.9995, 0.4997, 0.9985], ["Si", 0.1665, 0.8306, 0.0002], ["Si", 0.0014, 0.999, 0.9997], ["Si", 0.1659, 0.3342, 0.0005], ["Si", 0.3325, 0.666, 0.0011], ["Si", 0.3318, 0.1659, 0.9993], ["Si", 0.5001, 0.4991, 1.0], ["Si", 0.6655, 0.8354, 0.0001], ["Si", 0.5008, 0.0032, 0.9985], ["Si", 0.6674, 0.3292, 0.0003], ["Si", 0.8232, 0.6621, 0.9988], ["Si", 0.8339, 0.1691, 0.0008], ["C", 0.1652, 0.6649, 0.0143], ["C", 0.3325, 0.0002, 0.0131], ["C", 0.1666, 0.1675, 0.0133], ["C", 0.3336, 0.4986, 0.0141], ["C", 0.498, 0.8348, 0.0135], ["C", 0.4995, 0.3314, 0.0135], ["C", 0.6629, 0.6666, 0.0142], ["C", 0.8354, 0.0008, 0.0138], ["C", 0.6657, 0.1646, 0.015], ["C", 0.8328, 0.4996, 0.0129], ["C", 0.9962, 0.8292, 0.0131], ["C", 0.0011, 0.3353, 0.0142], ["Si", 0.166, 0.6662, 0.0561], ["Si", 0.3337, 0.0002, 0.0557], ["Si", 0.1666, 0.1669, 0.056], ["Si", 0.3335, 0.4997, 0.0563], ["Si", 0.4996, 0.834, 0.0559], ["Si", 0.4999, 0.3328, 0.0559], ["Si", 0.6661, 0.6667, 0.0561], ["Si", 0.8339, 0.0001, 0.0559], ["Si", 0.6662, 0.1661, 0.0563], ["Si", 0.8337, 0.5001, 0.0556], ["Si", 0.9988, 0.8321, 0.0556], ["Si", 0.0002, 0.334, 0.0561], ["C", 0.1667, 0.5, 0.07], ["C", 0.3333, 0.8333, 0.07], ["C", 0.1667, 1.0, 0.07], ["C", 0.3333, 0.3333, 0.07], ["C", 0.5, 0.6667, 0.07], ["C", 0.5, 0.1667, 0.07], ["C", 0.6667, 0.5, 0.07], ["C", 0.8333, 0.8333, 0.07], ["C", 0.6667, 1.0, 0.07], ["C", 0.8333, 0.3333, 0.07], ["C", 0.0, 0.6667, 0.07], ["C", 0.0, 0.1667, 0.07], ["Si", 0.1667, 0.5, 0.1122], ["Si", 0.3333, 0.8333, 0.1122], ["Si", 0.1667, 1.0, 0.1122], ["Si", 0.3333, 0.3333, 0.1122], ["Si", 0.5, 0.6667, 0.1122], ["Si", 0.5, 0.1667, 0.1122], ["Si", 0.6667, 0.5, 0.1122], ["Si", 0.8333, 0.8333, 0.1122], ["Si", 0.6667, 1.0, 0.1122], ["Si", 0.8333, 0.3333, 0.1122], ["Si", 0.0, 0.6667, 0.1122], ["Si", 0.0, 0.1667, 0.1122], ["C", 0.1667, 0.6667, 0.1263], ["C", 0.3333, 0.0, 0.1263], ["C", 0.1667, 0.1667, 0.1263], ["C", 0.3333, 0.5, 0.1263], ["C", 0.5, 0.8333, 0.1263], ["C", 0.5, 0.3333, 0.1263], ["C", 0.6667, 0.6667, 0.1263], ["C", 0.8333, 0.0, 0.1263], ["C", 0.6667, 0.1667, 0.1263], ["C", 0.8333, 0.5, 0.1263], ["C", 0.0, 0.8333, 0.1263], ["C", 0.0, 0.3333, 0.1263], ["Si", 0.1667, 0.6667, 0.1684], ["Si", 0.3333, 0.0, 0.1684], ["Si", 0.1667, 0.1667, 0.1684], ["Si", 0.3333, 0.5, 0.1684], ["Si", 0.5, 0.8333, 0.1684], ["Si", 0.5, 0.3333, 0.1684], ["Si", 0.6667, 0.6667, 0.1684], ["Si", 0.8333, 0.0, 0.1684], ["Si", 0.6667, 0.1667, 0.1684], ["Si", 0.8333, 0.5, 0.1684], ["Si", 0.0, 0.8333, 0.1684], ["Si", 0.0, 0.3333, 0.1684], ["C", 1.0, 0.5, 0.1823], ["C", 0.1667, 0.8333, 0.1823], ["C", 0.0, 0.0, 0.1823], ["C", 0.1667, 0.3333, 0.1823], ["C", 0.3333, 0.6667, 0.1823], ["C", 0.3333, 0.1667, 0.1823], ["C", 0.5, 0.5, 0.1823], ["C", 0.6667, 0.8333, 0.1823], ["C", 0.5, 1.0, 0.1823], ["C", 0.6667, 0.3333, 0.1823], ["C", 0.8333, 0.6667, 0.1823], ["C", 0.8333, 0.1667, 0.1823], ["Si", 1.0, 0.5, 0.2245], ["Si", 0.1667, 0.8333, 0.2245], ["Si", 0.0, 0.0, 0.2245], ["Si", 0.1667, 0.3333, 0.2245], ["Si", 0.3333, 0.6667, 0.2245], ["Si", 0.3333, 0.1667, 0.2245], ["Si", 0.5, 0.5, 0.2245], ["Si", 0.6667, 0.8333, 0.2245], ["Si", 0.5, 1.0, 0.2245], ["Si", 0.6667, 0.3333, 0.2245], ["Si", 0.8333, 0.6667, 0.2245], ["Si", 0.8333, 0.1667, 0.2245], ["C", 0.1667, 0.6667, 0.2385], ["C", 0.3333, 0.0, 0.2385], ["C", 0.1667, 0.1667, 0.2385], ["C", 0.3333, 0.5, 0.2385], ["C", 0.5, 0.8333, 0.2385], ["C", 0.5, 0.3333, 0.2385], ["C", 0.6667, 0.6667, 0.2385], ["C", 0.8333, 0.0, 0.2385], ["C", 0.6667, 0.1667, 0.2385], ["C", 0.8333, 0.5, 0.2385], ["C", 0.0, 0.8333, 0.2385], ["C", 0.0, 0.3333, 0.2385], ["H", 0.1667, 0.6667, 0.2624], ["H", 0.3333, 0.0, 0.2624], ["H", 0.1667, 0.1667, 0.2624], ["H", 0.3333, 0.5, 0.2624], ["H", 0.5, 0.8333, 0.2624], ["H", 0.5, 0.3333, 0.2624], ["H", 0.6667, 0.6667, 0.2624], ["H", 0.8333, 0.0, 0.2624], ["H", 0.6667, 0.1667, 0.2624], ["H", 0.8333, 0.5, 0.2624], ["H", 0.0, 0.8333, 0.2624], ["H", 0.0, 0.3333, 0.2624], ["O", 0.843, 0.1952, 0.6489], ["N", 0.1357, 0.2134, 0.6963], ["O", 0.8834, 0.0463, 0.9206], ["O", 0.1556, 0.3217, 0.6459], ["O", 0.9247, 0.6371, 0.9104], ["N", 0.3544, 0.2472, 0.9045], ["Zr", 0.2585, 0.7668, 0.6826], ["Zr", 0.8388, 0.4211, 0.9271], ["O", 0.3011, 0.8033, 0.8005], ["Zr", 0.0388, 0.3462, 0.6901], ["O", 0.5242, 0.6483, 0.7168], ["N", 0.8015, 0.6576, 0.9602], ["Si", 0.1129, 0.4117, 0.8885], ["O", 0.7989, 0.1895, 0.7582], ["N", 0.0132, 0.4936, 0.9595], ["N", 0.7579, 0.9689, 0.8086], ["O", 0.4931, 0.7295, 0.8038], ["Si", 0.6421, 0.5632, 0.9396], ["O", 0.5886, 0.1002, 0.8229], ["Zr", 0.5298, 0.4157, 0.7651], ["O", 0.3074, 0.1814, 0.6481], ["O", 0.4002, 0.9982, 0.7617], ["O", 0.5177, 0.6745, 0.8569], ["Si", 0.1754, 0.5054, 0.9497], ["O", 0.9562, 0.3948, 0.8954], ["Zr", 0.5618, 0.0493, 0.8704], ["O", 0.2181, 0.5164, 0.9149], ["O", 0.324, 0.7073, 0.7424], ["O", 0.6698, 0.8296, 0.647], ["O", 0.1894, 0.4782, 0.8563], ["Si", 0.3787, 0.064, 0.7299], ["O", 0.1012, 0.2537, 0.8932], ["O", 0.2441, 0.9024, 0.717], ["O", 0.5632, 0.3235, 0.7968], ["O", 0.6436, 0.4314, 0.9202], ["O", 0.3747, 0.0019, 0.9003], ["N", 0.6158, 0.9067, 0.7503], ["O", 0.8571, 0.5786, 0.6933], ["O", 0.417, 0.8608, 0.8535], ["O", 0.8006, 0.4983, 0.8546], ["Zr", 0.3283, 0.679, 0.8336], ["Si", 0.8298, 0.4648, 0.7205], ["O", 0.1699, 0.3495, 0.9625], ["O", 0.6699, 0.3213, 0.9641], ["O", 0.7733, 0.1086, 0.8651], ["Zr", 0.002, 0.8102, 0.9403], ["O", 0.8245, 0.6535, 0.6438], ["Si", 0.2192, 0.9546, 0.8822], ["O", 0.0101, 0.7605, 0.7711], ["O", 0.6633, 0.1804, 0.9134], ["O", 0.1598, 0.5593, 0.6901], ["O", 0.8308, 0.1749, 0.9649], ["O", 0.9747, 0.5098, 0.646], ["Si", 0.8984, 0.1366, 0.8128], ["Zr", 0.7075, 0.3291, 0.8262], ["O", 0.4972, 0.515, 0.6472], ["Zr", 0.9129, 0.6985, 0.8671], ["Zr", 0.9751, 0.3868, 0.7737], ["O", 0.8609, 0.4976, 0.7952], ["Si", 0.1615, 0.1781, 0.6617], ["O", 0.3623, 0.3452, 0.8434], ["O", 0.2661, 0.0759, 0.8558], ["O", 0.0243, 0.1592, 0.8376], ["O", 0.5968, 0.8845, 0.8987], ["O", 0.677, 0.4215, 0.7358], ["O", 0.5185, 0.02, 0.6475], ["Si", 0.8674, 0.6537, 0.7903], ["O", 0.5121, 0.0199, 0.962], ["Zr", 0.6917, 0.0131, 0.9379], ["O", 0.5448, 0.2477, 0.8625], ["Zr", 0.2085, 0.3423, 0.8167], ["O", 0.3281, 0.1683, 0.9621], ["N", 0.0911, 0.9641, 0.9048], ["O", 0.1801, 0.8252, 0.6484], ["O", 0.0262, 0.0307, 0.6469], ["O", 0.9699, 0.5267, 0.7419], ["Si", 0.8368, 0.5232, 0.6594], ["O", 0.1677, 0.4994, 0.7996], ["O", 0.1627, 0.8245, 0.9637], ["O", 0.8707, 0.2766, 0.8149], ["O", 0.5066, 0.4982, 0.9632], ["O", 0.6942, 0.3639, 0.6483], ["Zr", 0.5183, 0.6789, 0.6716], ["O", 0.3324, 0.1838, 0.7382], ["Zr", 0.6912, 0.7661, 0.8221], ["Zr", 0.5404, 0.9426, 0.792], ["O", 0.0321, 0.2146, 0.7865], ["O", 0.132, 0.7961, 0.8657], ["O", 0.8326, 0.3371, 0.6995], ["O", 0.4696, 0.8308, 0.6953], ["O", 0.5122, 0.1254, 0.7073], ["Zr", 0.2094, 0.7893, 0.7617], ["O", 0.8818, 0.7422, 0.8212], ["O", 0.6123, 0.6539, 0.9142], ["O", 0.6985, 0.6219, 0.7822], ["O", 0.0762, 0.3521, 0.7353], ["N", 0.7882, 0.8158, 0.8683], ["Zr", 0.6658, 0.1384, 0.6799], ["O", 0.025, 0.0002, 0.9632], ["O", 0.6627, 0.8493, 0.9643], ["O", 0.3505, 0.6816, 0.6471], ["O", 0.3168, 0.3574, 0.7769], ["Si", 0.4887, 0.7725, 0.7296], ["Zr", 0.4907, 0.1981, 0.9306], ["Zr", 0.1633, 0.1648, 0.9282], ["O", 0.929, 0.0352, 0.743], ["Si", 0.7818, 0.0469, 0.7398], ["O", 0.3141, 0.6433, 0.9648], ["Zr", 0.1351, 0.1992, 0.7424], ["Si", 0.6208, 0.7526, 0.8862], ["O", 0.7705, 0.066, 0.7037], ["Zr", 0.909, 0.0481, 0.8778], ["Si", 0.3858, 0.2417, 0.8667]]}, "structure_after_r2scan": {"lattice_angstrom": [[9.228, 5.328, 0.0], [-9.228, 5.328, 0.0], [0.0, 0.0, 44.866]], "sites_fractional": [["Si", 0.9967, 0.5016, 0.61], ["Si", 0.167, 0.8341, 0.6119], ["Si", 0.0025, 0.0071, 0.6114], ["Si", 0.1641, 0.3361, 0.6091], ["Si", 0.3372, 0.6695, 0.6099], ["Si", 0.3283, 0.1701, 0.6119], ["Si", 0.4995, 0.5003, 0.6101], ["Si", 0.669, 0.8365, 0.6101], ["Si", 0.4978, 0.9995, 0.6121], ["Si", 0.6672, 0.3358, 0.6102], ["Si", 0.832, 0.6681, 0.6091], ["Si", 0.8302, 0.1673, 0.6107], ["C", 0.1673, 0.6674, 0.5975], ["C", 0.3321, 0.003, 0.5984], ["C", 0.1661, 0.1702, 0.5956], ["C", 0.333, 0.5014, 0.5965], ["C", 0.5016, 0.8365, 0.5964], ["C", 0.4986, 0.333, 0.5976], ["C", 0.666, 0.6682, 0.5963], ["C", 0.8347, 0.0024, 0.597], ["C", 0.6634, 0.167, 0.5972], ["C", 0.8324, 0.5018, 0.5951], ["C", 0.0009, 0.8371, 0.5981], ["C", 0.9973, 0.3355, 0.5968], ["Si", 0.1668, 0.6666, 0.5549], ["Si", 0.3332, 0.0008, 0.5555], ["Si", 0.1665, 0.167, 0.5544], ["Si", 0.3333, 0.5002, 0.5545], ["Si", 0.5005, 0.8342, 0.5547], ["Si", 0.4994, 0.3327, 0.555], ["Si", 0.6664, 0.6669, 0.5544], ["Si", 0.8338, 0.0003, 0.5549], ["Si", 0.6655, 0.1663, 0.555], ["Si", 0.8331, 0.4999, 0.554], ["Si", 0.0005, 0.8345, 0.5552], ["Si", 0.9992, 0.3336, 0.5546], ["C", 0.1667, 0.5, 0.5408], ["C", 0.3333, 0.8333, 0.5408], ["C", 0.1667, 1.0, 0.5408], ["C", 0.3333, 0.3333, 0.5408], ["C", 0.5, 0.6667, 0.5408], ["C", 0.5, 0.1667, 0.5408], ["C", 0.6667, 0.5, 0.5408], ["C", 0.8333, 0.8333, 0.5408], ["C", 0.6667, 1.0, 0.5408], ["C", 0.8333, 0.3333, 0.5408], ["C", 0.0, 0.6667, 0.5408], ["C", 0.0, 0.1667, 0.5408], ["Si", 0.1667, 0.5, 0.4986], ["Si", 0.3333, 0.8333, 0.4986], ["Si", 0.1667, 1.0, 0.4986], ["Si", 0.3333, 0.3333, 0.4986], ["Si", 0.5, 0.6667, 0.4986], ["Si", 0.5, 0.1667, 0.4986], ["Si", 0.6667, 0.5, 0.4986], ["Si", 0.8333, 0.8333, 0.4986], ["Si", 0.6667, 1.0, 0.4986], ["Si", 0.8333, 0.3333, 0.4986], ["Si", 0.0, 0.6667, 0.4986], ["Si", 0.0, 0.1667, 0.4986], ["C", 0.1667, 0.6667, 0.4845], ["C", 0.3333, 0.0, 0.4845], ["C", 0.1667, 0.1667, 0.4845], ["C", 0.3333, 0.5, 0.4845], ["C", 0.5, 0.8333, 0.4845], ["C", 0.5, 0.3333, 0.4845], ["C", 0.6667, 0.6667, 0.4845], ["C", 0.8333, 0.0, 0.4845], ["C", 0.6667, 0.1667, 0.4845], ["C", 0.8333, 0.5, 0.4845], ["C", 0.0, 0.8333, 0.4845], ["C", 0.0, 0.3333, 0.4845], ["Si", 0.1667, 0.6667, 0.4424], ["Si", 0.3333, 0.0, 0.4424], ["Si", 0.1667, 0.1667, 0.4424], ["Si", 0.3333, 0.5, 0.4424], ["Si", 0.5, 0.8333, 0.4424], ["Si", 0.5, 0.3333, 0.4424], ["Si", 0.6667, 0.6667, 0.4424], ["Si", 0.8333, 0.0, 0.4424], ["Si", 0.6667, 0.1667, 0.4424], ["Si", 0.8333, 0.5, 0.4424], ["Si", 0.0, 0.8333, 0.4424], ["Si", 0.0, 0.3333, 0.4424], ["C", 1.0, 0.5, 0.4285], ["C", 0.1667, 0.8333, 0.4285], ["C", 0.0, 0.0, 0.4285], ["C", 0.1667, 0.3333, 0.4285], ["C", 0.3333, 0.6667, 0.4285], ["C", 0.3333, 0.1667, 0.4285], ["C", 0.5, 0.5, 0.4285], ["C", 0.6667, 0.8333, 0.4285], ["C", 0.5, 1.0, 0.4285], ["C", 0.6667, 0.3333, 0.4285], ["C", 0.8333, 0.6667, 0.4285], ["C", 0.8333, 0.1667, 0.4285], ["Si", 1.0, 0.5, 0.3863], ["Si", 0.1667, 0.8333, 0.3863], ["Si", 0.0, 0.0, 0.3863], ["Si", 0.1667, 0.3333, 0.3863], ["Si", 0.3333, 0.6667, 0.3863], ["Si", 0.3333, 0.1667, 0.3863], ["Si", 0.5, 0.5, 0.3863], ["Si", 0.6667, 0.8333, 0.3863], ["Si", 0.5, 1.0, 0.3863], ["Si", 0.6667, 0.3333, 0.3863], ["Si", 0.8333, 0.6667, 0.3863], ["Si", 0.8333, 0.1667, 0.3863], ["C", 0.1667, 0.6667, 0.3723], ["C", 0.3333, 0.0, 0.3723], ["C", 0.1667, 0.1667, 0.3723], ["C", 0.3333, 0.5, 0.3723], ["C", 0.5, 0.8333, 0.3723], ["C", 0.5, 0.3333, 0.3723], ["C", 0.6667, 0.6667, 0.3723], ["C", 0.8333, 0.0, 0.3723], ["C", 0.6667, 0.1667, 0.3723], ["C", 0.8333, 0.5, 0.3723], ["C", 0.0, 0.8333, 0.3723], ["C", 0.0, 0.3333, 0.3723], ["H", 0.1667, 0.6667, 0.3484], ["H", 0.3333, 0.0, 0.3484], ["H", 0.1667, 0.1667, 0.3484], ["H", 0.3333, 0.5, 0.3484], ["H", 0.5, 0.8333, 0.3484], ["H", 0.5, 0.3333, 0.3484], ["H", 0.6667, 0.6667, 0.3484], ["H", 0.8333, 0.0, 0.3484], ["H", 0.6667, 0.1667, 0.3484], ["H", 0.8333, 0.5, 0.3484], ["H", 0.0, 0.8333, 0.3484], ["H", 0.0, 0.3333, 0.3484], ["Si", 0.001, 0.4976, 0.9987], ["Si", 0.1675, 0.8288, 0.0005], ["Si", 0.0031, 0.9976, 1.0], ["Si", 0.1671, 0.3323, 0.0009], ["Si", 0.3332, 0.6641, 0.0014], ["Si", 0.3335, 0.1646, 0.9997], ["Si", 0.5011, 0.4973, 0.0002], ["Si", 0.6659, 0.8327, 0.0005], ["Si", 0.5018, 0.0007, 0.999], ["Si", 0.6688, 0.3276, 0.0007], ["Si", 0.8245, 0.6602, 0.9993], ["Si", 0.8348, 0.1664, 0.0012], ["C", 0.1663, 0.6636, 0.0145], ["C", 0.3335, 0.9985, 0.0133], ["C", 0.1679, 0.1662, 0.0135], ["C", 0.3349, 0.4972, 0.0143], ["C", 0.4987, 0.8326, 0.0137], ["C", 0.5008, 0.3303, 0.0137], ["C", 0.6638, 0.665, 0.0144], ["C", 0.8362, 0.9986, 0.0139], ["C", 0.6669, 0.163, 0.0152], ["C", 0.8341, 0.498, 0.0132], ["C", 0.9975, 0.8279, 0.0133], ["C", 0.0017, 0.333, 0.0144], ["Si", 0.166, 0.6658, 0.0562], ["Si", 0.3338, 0.9999, 0.0557], ["Si", 0.1668, 0.1668, 0.056], ["Si", 0.3338, 0.4994, 0.0563], ["Si", 0.4996, 0.8335, 0.0559], ["Si", 0.5, 0.3325, 0.0559], ["Si", 0.6662, 0.6664, 0.0562], ["Si", 0.834, 0.9996, 0.056], ["Si", 0.6663, 0.1657, 0.0564], ["Si", 0.834, 0.4998, 0.0557], ["Si", 0.9988, 0.8317, 0.0557], ["Si", 0.0003, 0.3336, 0.0562], ["C", 0.1667, 0.5, 0.07], ["C", 0.3333, 0.8333, 0.07], ["C", 0.1667, 1.0, 0.07], ["C", 0.3333, 0.3333, 0.07], ["C", 0.5, 0.6667, 0.07], ["C", 0.5, 0.1667, 0.07], ["C", 0.6667, 0.5, 0.07], ["C", 0.8333, 0.8333, 0.07], ["C", 0.6667, 1.0, 0.07], ["C", 0.8333, 0.3333, 0.07], ["C", 0.0, 0.6667, 0.07], ["C", 0.0, 0.1667, 0.07], ["Si", 0.1667, 0.5, 0.1122], ["Si", 0.3333, 0.8333, 0.1122], ["Si", 0.1667, 1.0, 0.1122], ["Si", 0.3333, 0.3333, 0.1122], ["Si", 0.5, 0.6667, 0.1122], ["Si", 0.5, 0.1667, 0.1122], ["Si", 0.6667, 0.5, 0.1122], ["Si", 0.8333, 0.8333, 0.1122], ["Si", 0.6667, 1.0, 0.1122], ["Si", 0.8333, 0.3333, 0.1122], ["Si", 0.0, 0.6667, 0.1122], ["Si", 0.0, 0.1667, 0.1122], ["C", 0.1667, 0.6667, 0.1263], ["C", 0.3333, 0.0, 0.1263], ["C", 0.1667, 0.1667, 0.1263], ["C", 0.3333, 0.5, 0.1263], ["C", 0.5, 0.8333, 0.1263], ["C", 0.5, 0.3333, 0.1263], ["C", 0.6667, 0.6667, 0.1263], ["C", 0.8333, 0.0, 0.1263], ["C", 0.6667, 0.1667, 0.1263], ["C", 0.8333, 0.5, 0.1263], ["C", 0.0, 0.8333, 0.1263], ["C", 0.0, 0.3333, 0.1263], ["Si", 0.1667, 0.6667, 0.1684], ["Si", 0.3333, 0.0, 0.1684], ["Si", 0.1667, 0.1667, 0.1684], ["Si", 0.3333, 0.5, 0.1684], ["Si", 0.5, 0.8333, 0.1684], ["Si", 0.5, 0.3333, 0.1684], ["Si", 0.6667, 0.6667, 0.1684], ["Si", 0.8333, 0.0, 0.1684], ["Si", 0.6667, 0.1667, 0.1684], ["Si", 0.8333, 0.5, 0.1684], ["Si", 0.0, 0.8333, 0.1684], ["Si", 0.0, 0.3333, 0.1684], ["C", 1.0, 0.5, 0.1823], ["C", 0.1667, 0.8333, 0.1823], ["C", 0.0, 0.0, 0.1823], ["C", 0.1667, 0.3333, 0.1823], ["C", 0.3333, 0.6667, 0.1823], ["C", 0.3333, 0.1667, 0.1823], ["C", 0.5, 0.5, 0.1823], ["C", 0.6667, 0.8333, 0.1823], ["C", 0.5, 1.0, 0.1823], ["C", 0.6667, 0.3333, 0.1823], ["C", 0.8333, 0.6667, 0.1823], ["C", 0.8333, 0.1667, 0.1823], ["Si", 1.0, 0.5, 0.2245], ["Si", 0.1667, 0.8333, 0.2245], ["Si", 0.0, 0.0, 0.2245], ["Si", 0.1667, 0.3333, 0.2245], ["Si", 0.3333, 0.6667, 0.2245], ["Si", 0.3333, 0.1667, 0.2245], ["Si", 0.5, 0.5, 0.2245], ["Si", 0.6667, 0.8333, 0.2245], ["Si", 0.5, 1.0, 0.2245], ["Si", 0.6667, 0.3333, 0.2245], ["Si", 0.8333, 0.6667, 0.2245], ["Si", 0.8333, 0.1667, 0.2245], ["C", 0.1667, 0.6667, 0.2385], ["C", 0.3333, 0.0, 0.2385], ["C", 0.1667, 0.1667, 0.2385], ["C", 0.3333, 0.5, 0.2385], ["C", 0.5, 0.8333, 0.2385], ["C", 0.5, 0.3333, 0.2385], ["C", 0.6667, 0.6667, 0.2385], ["C", 0.8333, 0.0, 0.2385], ["C", 0.6667, 0.1667, 0.2385], ["C", 0.8333, 0.5, 0.2385], ["C", 0.0, 0.8333, 0.2385], ["C", 0.0, 0.3333, 0.2385], ["H", 0.1667, 0.6667, 0.2624], ["H", 0.3333, 0.0, 0.2624], ["H", 0.1667, 0.1667, 0.2624], ["H", 0.3333, 0.5, 0.2624], ["H", 0.5, 0.8333, 0.2624], ["H", 0.5, 0.3333, 0.2624], ["H", 0.6667, 0.6667, 0.2624], ["H", 0.8333, 0.0, 0.2624], ["H", 0.6667, 0.1667, 0.2624], ["H", 0.8333, 0.5, 0.2624], ["H", 0.0, 0.8333, 0.2624], ["H", 0.0, 0.3333, 0.2624], ["O", 0.8179, 0.1621, 0.6464], ["N", 0.1542, 0.2318, 0.6977], ["O", 0.8913, 0.0402, 0.9212], ["O", 0.1574, 0.3262, 0.646], ["O", 0.9284, 0.6319, 0.911], ["N", 0.363, 0.2376, 0.9049], ["Zr", 0.2957, 0.7993, 0.6784], ["Zr", 0.8441, 0.4167, 0.9274], ["O", 0.3249, 0.7989, 0.8011], ["Zr", 0.0737, 0.3845, 0.7001], ["O", 0.5373, 0.639, 0.7151], ["N", 0.8041, 0.6532, 0.9607], ["Si", 0.1204, 0.4065, 0.8892], ["O", 0.8413, 0.1773, 0.7552], ["N", 0.0159, 0.4902, 0.9597], ["N", 0.7767, 0.9519, 0.8097], ["O", 0.5126, 0.7181, 0.8045], ["Si", 0.6462, 0.5566, 0.9403], ["O", 0.5971, 0.0754, 0.8237], ["Zr", 0.5454, 0.3895, 0.768], ["O", 0.3042, 0.1811, 0.6483], ["O", 0.4357, 0.9979, 0.7616], ["O", 0.5302, 0.661, 0.8571], ["Si", 0.1782, 0.5022, 0.95], ["O", 0.9654, 0.3941, 0.8961], ["Zr", 0.5652, 0.0335, 0.8708], ["O", 0.2249, 0.5127, 0.9155], ["O", 0.3624, 0.7089, 0.7462], ["O", 0.6694, 0.8314, 0.6469], ["O", 0.2, 0.4697, 0.8573], ["Si", 0.4133, 0.0632, 0.7297], ["O", 0.1036, 0.247, 0.8943], ["O", 0.2738, 0.9044, 0.7176], ["O", 0.5834, 0.3098, 0.8014], ["O", 0.6486, 0.4259, 0.9206], ["O", 0.3828, 0.9922, 0.9012], ["N", 0.6508, 0.8934, 0.7514], ["O", 0.83, 0.5309, 0.6945], ["O", 0.4171, 0.8385, 0.857], ["O", 0.8169, 0.4839, 0.8554], ["Zr", 0.3442, 0.6669, 0.8343], ["Si", 0.8187, 0.4124, 0.719], ["O", 0.1726, 0.3474, 0.9629], ["O", 0.6733, 0.3182, 0.9646], ["O", 0.7855, 0.1224, 0.8657], ["Zr", 0.0031, 0.8075, 0.9408], ["O", 0.8272, 0.6485, 0.6455], ["Si", 0.2279, 0.9478, 0.8832], ["O", 0.0313, 0.7281, 0.7702], ["O", 0.6682, 0.1714, 0.9145], ["O", 0.1949, 0.5962, 0.6931], ["O", 0.8333, 0.1693, 0.9652], ["O", 0.9727, 0.5025, 0.6468], ["Si", 0.9196, 0.118, 0.8126], ["Zr", 0.7297, 0.3094, 0.829], ["O", 0.4995, 0.5074, 0.6465], ["Zr", 0.9255, 0.6866, 0.8674], ["Zr", 0.996, 0.3719, 0.7748], ["O", 0.881, 0.4763, 0.7957], ["Si", 0.1614, 0.1857, 0.6623], ["O", 0.3814, 0.3408, 0.8452], ["O", 0.2794, 0.067, 0.8561], ["O", 0.0365, 0.1437, 0.8395], ["O", 0.624, 0.8846, 0.8967], ["O", 0.6809, 0.3702, 0.7394], ["O", 0.4931, 0.9858, 0.6488], ["Si", 0.8868, 0.6318, 0.7901], ["O", 0.5152, 0.0156, 0.9624], ["Zr", 0.699, 0.0093, 0.9385], ["O", 0.5566, 0.2331, 0.8633], ["Zr", 0.2253, 0.3279, 0.8185], ["O", 0.3327, 0.166, 0.9625], ["N", 0.1006, 0.9591, 0.9055], ["O", 0.1765, 0.8248, 0.6482], ["O", 0.0248, 0.0368, 0.6477], ["O", 0.9729, 0.476, 0.7367], ["Si", 0.8294, 0.5084, 0.6593], ["O", 0.1867, 0.4846, 0.8013], ["O", 0.1627, 0.8206, 0.964], ["O", 0.884, 0.2525, 0.8134], ["O", 0.5098, 0.4947, 0.9635], ["O", 0.6884, 0.3586, 0.6469], ["Zr", 0.5237, 0.6689, 0.6708], ["O", 0.3632, 0.1801, 0.7389], ["Zr", 0.7083, 0.7485, 0.8218], ["Zr", 0.5619, 0.9274, 0.7916], ["O", 0.0559, 0.1981, 0.7877], ["O", 0.1418, 0.7885, 0.8672], ["O", 0.8384, 0.2968, 0.6976], ["O", 0.5014, 0.8395, 0.6967], ["O", 0.5402, 0.1168, 0.706], ["Zr", 0.2418, 0.7888, 0.7615], ["O", 0.8999, 0.7242, 0.8205], ["O", 0.6202, 0.6493, 0.9148], ["O", 0.7192, 0.6002, 0.7814], ["O", 0.1377, 0.371, 0.7415], ["N", 0.8014, 0.8036, 0.868], ["Zr", 0.6772, 0.0816, 0.6801], ["O", 0.0286, 0.9972, 0.9636], ["O", 0.664, 0.8448, 0.9645], ["O", 0.3578, 0.6782, 0.6468], ["O", 0.3371, 0.3381, 0.7798], ["Si", 0.5184, 0.7693, 0.7298], ["Zr", 0.497, 0.1891, 0.9317], ["Zr", 0.171, 0.1602, 0.9283], ["O", 0.9684, 0.0221, 0.7436], ["Si", 0.8173, 0.0269, 0.7392], ["O", 0.3151, 0.6411, 0.9652], ["Zr", 0.1677, 0.1956, 0.743], ["Si", 0.635, 0.7423, 0.8856], ["O", 0.7971, 0.027, 0.7032], ["Zr", 0.905, 0.0403, 0.8783], ["Si", 0.4001, 0.2317, 0.8676]]}, "definitions": "The barrier for holes is the channel's valence edge less the insulator's, and that for electrons is the insulator's conduction edge less the channel's. By our own rule, the glass's valence edge passes over one filled level for every 20 anions, which in oxides usually puts it 0.2 to 0.7 eV under the highest, and with nitrogen can put it further. Its conduction edge passes over up to as many empty levels that are spread over fewer than ten atoms.", "run_times": ["r²SCAN and HSE06 on the channel's crystal (8 atoms): 8 s on 16 vCPUs (Intel Xeon).", "melt, quench and vibrations of the glass with PET-MAD, 6 runs (102 atoms): 2,587 to 2,703 s each on 4 vCPUs (AMD EPYC).", "r²SCAN relaxation of the glass in the DFT code, 6 runs (102 atoms): 166 to 780 s each on 16 vCPUs (AMD EPYC, Intel Xeon).", "levels of the glass in the DFT code, once with HSE06 and twice with dielectric-dependent PBE0, 6 runs (102 atoms): 200 to 334 s each on 16 vCPUs (AMD EPYC, Intel Xeon).", "melt and quench of the insulator on the channel with PET-MAD, 10 runs (281 atoms): 1,147 to 3,173 s each on 16 vCPUs (AMD EPYC).", "r²SCAN relaxation of the stack in the DFT code, 10 runs (377 atoms): 172 to 759 s each on 16 vCPUs (AMD EPYC, Intel Xeon)."]}